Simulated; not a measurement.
{"formula": "La2PdGe3", "space_group": "Imm2", "property": "Bader charges", "method": {"name": "r²SCAN, with Bader's analysis of the density", "program": "our DFT code", "known_error": "In our tests on over 100 crystals, our DFT code's and VASP's mean charges of an element differed by 0.01 e in the median, and by about 0.3 e at most, in perchlorates, where our DFT code's match a calculation with all the electrons."}, "notes": ["Sites are numbered by element in the order of the structure's list, and are given only where an element's atoms differ by 0.05 e or more.", "A Bader charge is not an oxidation state: in a salt it's usually smaller, and in an alloy it also counts how the atoms share the space.", "Our own script averages the atoms' charges, and gives any maximum of the density on a bond between two like atoms of a non-metal or metalloid to those atoms.", "Electrons between the atoms, as in an electride, count as an atom's unless the density has a maximum there."], "structure": {"cell": {"a": 4.245, "b": 4.41, "c": 14.885}, "sites": [["La", "2a", 0, 0, 0], ["La", "2b", 0, 0.5, 0.2518], ["Pd", "2a", 0, 0, 0.5856], ["Ge", "2a", 0, 0, 0.4206], ["Ge", "2b", 0, 0.5, 0.6631], ["Ge", "2b", 0, 0.5, 0.8294]], "relaxed_in": "r²SCAN", "starting_structure": "a calculated one, made by putting other elements into a structure from the Materials Project or the Crystallography Open Database and relaxing it with the learned potential PET-OMat"}, "values": {"mean_charges_e": {"La": 1.53, "Pd": -0.92, "Ge": -0.72}, "charges_of_unlike_sites_e": {"Ge1": -0.69, "Ge2": -0.67, "Ge3": -0.79}, "mean_basin_volumes_Å3": {"La": 22.9, "Pd": 23.6, "Ge": 23.3}}, "ground_state": {"method": "r²SCAN", "program": "our DFT code", "energy_above_hull_meV_per_atom": 28, "magnetic_order": "none"}, "notes_on_the_results": {"notes": ["The remaining notes are on the crystal's structure and ground state.", "The crystal lies 28 meV per atom above another structure of this formula, one from Alexandria in space group Fmmm."]}, "run_times": {"this_property": ["Our DFT code, r²SCAN single point with Bader charges (6 atoms, 720 k-points): 44 s on 4 vCPUs (AMD EPYC)."]}}